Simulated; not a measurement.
{"material": "amorphous SiO₂/largely crystalline HfO₂ with an oxide layer of 50% Al and 50% La", "family": "dipole layers between amorphous silica and largely crystalline hafnia", "design": {"dopant": "Al", "codopant": "La", "share": 50}, "added_cations_1e14_per_cm2": {"Al": 3.63, "La": 3.63}, "method": "Learned potentials made this structure. NEP89 quenched the two films, and PET-MAD relaxed them, and then, with every mass set to 25 u, melted the middle of the stack at 5000 K, held it at 3200 K for 4.5 ps, cooled it to 1400 K in 9 ps and then to 100 K, and relaxed it. r²SCAN at 500 eV (PAW, Γ point, dipole correction) then relaxed it for up to 12 steps, towards 0.12 eV/Å. Atoms tagged 0 stayed where the potentials put them, and those tagged 2 moved as one body. The undoped stacks' and crystalline oxides' values were calculated beforehand in the DFT code, with the same PAW files. A threshold shift is the vacuum step of a blank, which is the same stack with a layer of HfO₂, less this stack's.", "check_against_measurements": "This method missed its check: for six elements, differences between mean shifts were 0.32 V off, where 0.25 was allowed and predicting no change gives 0.44. That supports a large change's direction, and not its size. The other quantities are unchecked. Measured with Al alone, in other stacks: +40 mV for each 10¹⁴/cm² (Suarez-Segovia et al., IEEE Electron Device Letters), and +0.12 V for 0.56 nm of its oxide (Zheng et al., IEEE Transactions on Electron Devices, 2022).", "limits": "There is no silicon channel, gate metal or fixed charge, and the layer was put at the interface by hand. The potentials have no explicit long-range electrostatics. PET-MAD's energies favour large dipoles more than r²SCAN's do, so it probably exaggerates differences between layers. The slab's free faces can set its gap. The melt's height is fixed by an assumed volume for each oxide, which the added thickness mostly repeats.", "note": "This is one small glass. Its step scatters from glass to glass by 0.6 to 1.2 V, depending on the layer, so only the mean of many is a prediction. A state's shares are as the DFT code divides it among the atoms, and another division would give other shares.", "zero_of_the_shifts": "The blank only adds HfO₂ to HfO₂, which should shift nothing, yet its vacuum step lies 0.26 ± 0.05 V from that of the stack with no layer, for an unknown cause. So the zero of these shifts is unsure by about that much, and those from the blank were mostly more negative than the measured ones.", "threshold_shift_of_all_cells_V": {"mean": -0.405, "standard_error": 0.08, "cells": 128, "mean_from_the_stack_with_no_layer": -0.14}, "r2SCAN": {"vacuum_step_hafnia_less_silica_eV": -1.439, "slab_gap_eV": 3.337, "highest_filled_state_shares": {"O": 0.96, "Si": 0.0, "Hf": 0.02, "La": 0.02, "Al": 0.0}, "lowest_empty_state_shares": {"O": 0.42, "Si": 0.0, "Hf": 0.56, "La": 0.02, "Al": 0.0}, "threshold_shift_V": 0.691, "largest_force_left_eV_per_angstrom": 0.116, "dopants": {"Al": {"effective_coordination_number": 4.37, "oxygen_bond_angstrom": 1.807, "share_of_its_oxygens_on_Si": 0.07, "share_of_its_oxygens_on_Hf": 0.87}, "La": {"effective_coordination_number": 5.14, "oxygen_bond_angstrom": 2.444, "share_of_its_oxygens_on_Si": 0.29, "share_of_its_oxygens_on_Hf": 0.67}}, "Si_O_Si_bridges": 44, "oxygens_on_one_Si": 8, "O_O_bonds": 0}, "structure_from_the_learned_potentials": {"cell_angstrom": [10.5, 10.5, 29.0], "elements": "O Si Si O Si Si O O O O O O O O Si Si O Si O O Si O Si O O O O O O O O O Si Si Si Si O Si O O O O O O O O O Si Si Si O O Si O Si Si Si O O Si O Si O O O O O O O O Si O O O O Hf O Hf Hf O O Hf O O Hf O O O O O O O O O Hf O O O O Hf Hf O Hf Hf Hf O O Hf O Hf O O Hf Hf Hf O Hf O Hf Hf O Hf O O O O O O O O O O O O Hf O O Hf O O Hf Hf O O La O O O O O O Al O Al Al La Al O La La O O O O", "tags": "00111101010010011110101010000111100000111001111110000100010111100000100121211221211121122222111212121221122221222221121211111112212111122221121211111111111111111111", "positions_angstrom": [[3.792, 8.636, 7.701], [7.759, 6.128, 5.968], [9.644, 1.232, 9.511], [5.558, 9.071, 12.252], [10.374, 8.844, 8.943], [1.436, 10.349, 10.907], [2.529, 9.743, 5.772], [4.425, 5.145, 9.911], [0.84, 8.974, 7.575], [9.71, 7.344, 9.079], [9.82, 1.981, 8.103], [0.315, 0.647, 6.083], [0.809, 8.931, 10.319], [5.934, 2.507, 5.677], [5.158, 8.145, 8.442], [6.488, 10.387, 11.863], [9.966, 4.979, 13.325], [3.154, 1.264, 9.14], [5.938, 1.205, 12.579], [5.305, 6.587, 8.06], [1.474, 1.325, 13.362], [7.894, 6.068, 7.579], [5.266, 4.937, 11.292], [7.062, 10.428, 5.632], [6.392, 2.927, 9.65], [6.581, 5.103, 5.52], [7.075, 1.338, 7.83], [5.059, 8.904, 5.394], [7.426, 7.683, 5.559], [5.01, 8.239, 10.002], [3.1, 7.713, 11.837], [6.392, 0.274, 10.226], [7.725, 3.589, 10.291], [0.003, 4.905, 6.107], [1.467, 10.311, 6.856], [2.9, 5.617, 5.901], [6.392, 8.9, 7.7], [5.436, 4.038, 5.985], [5.552, 5.986, 15.207], [4.351, 3.845, 12.014], [8.701, 2.256, 10.411], [0.161, 3.307, 5.954], [8.515, 2.015, 5.781], [6.881, 4.488, 11.428], [1.204, 10.363, 12.532], [0.513, 1.077, 10.356], [2.964, 2.656, 9.953], [9.748, 3.409, 13.779], [6.102, 1.414, 9.106], [7.073, 1.446, 6.211], [10.377, 5.223, 7.706], [4.625, 1.343, 8.409], [3.629, 8.592, 6.065], [8.679, 4.794, 9.682], [6.535, 8.962, 6.06], [9.963, 1.967, 6.483], [4.356, 5.309, 8.325], [2.627, 2.054, 12.509], [9.2, 5.596, 5.386], [2.878, 3.306, 11.49], [2.914, 0.085, 10.279], [4.648, 7.909, 11.557], [9.35, 10.128, 9.094], [1.372, 5.433, 5.433], [4.016, 4.548, 5.314], [2.956, 5.472, 7.526], [5.168, 4.098, 7.6], [2.117, 0.875, 7.93], [1.748, 1.032, 14.909], [3.246, 7.139, 5.493], [9.157, 5.873, 8.558], [8.232, 2.923, 13.627], [4.27, 7.422, 23.686], [4.675, 3.199, 20.027], [0.772, 10.236, 23.641], [6.626, 0.049, 17.014], [0.288, 0.968, 19.55], [0.772, 3.617, 22.151], [4.272, 8.868, 22.164], [5.445, 3.17, 14.899], [6.024, 5.032, 21.67], [6.353, 1.492, 20.017], [9.097, 4.119, 17.999], [9.608, 6.799, 16.742], [4.271, 3.616, 22.154], [8.282, 9.494, 17.512], [6.084, 0.081, 15.209], [6.024, 10.282, 21.68], [0.771, 4.982, 23.626], [7.77, 10.236, 23.641], [7.774, 4.983, 23.626], [2.522, 5.03, 21.67], [7.509, 3.306, 20.022], [7.749, 8.876, 20.069], [2.413, 9.22, 19.159], [7.769, 2.178, 23.682], [5.466, 4.391, 17.5], [7.769, 7.423, 23.685], [4.274, 8.992, 20.038], [6.021, 6.278, 23.256], [6.036, 7.974, 19.312], [4.27, 2.176, 23.684], [0.772, 8.87, 22.167], [0.733, 0.446, 16.542], [9.618, 2.576, 19.301], [2.522, 2.502, 21.869], [9.522, 7.755, 21.875], [7.772, 8.869, 22.165], [9.52, 10.282, 21.685], [6.016, 4.78, 19.324], [6.021, 7.755, 21.873], [2.521, 10.283, 21.682], [9.521, 6.277, 23.256], [9.52, 1.035, 23.265], [2.521, 6.278, 23.256], [0.716, 8.871, 20.125], [1.756, 5.759, 19.596], [0.772, 2.178, 23.681], [9.523, 9.839, 19.33], [6.021, 1.031, 23.263], [5.449, 1.012, 18.416], [0.177, 5.861, 15.224], [8.272, 8.075, 14.862], [10.144, 1.95, 17.311], [7.423, 6.261, 18.88], [10.048, 9.869, 15.266], [2.411, 0.27, 17.838], [9.521, 2.503, 21.871], [4.276, 10.234, 23.638], [2.467, 7.38, 18.527], [4.273, 4.982, 23.627], [4.837, 6.339, 19.403], [10.457, 6.177, 19.234], [0.788, 3.608, 20.022], [9.326, 8.915, 13.43], [9.522, 5.03, 21.669], [6.02, 2.503, 21.87], [7.77, 3.617, 22.152], [2.522, 7.756, 21.874], [8.169, 0.99, 19.39], [6.638, 1.813, 14.336], [2.521, 1.033, 23.264], [5.655, 8.725, 17.601], [0.772, 7.422, 23.685], [3.847, 6.256, 16.795], [0.452, 7.433, 14.034], [7.842, 4.613, 15.726], [8.993, 7.384, 12.281], [10.21, 3.659, 15.349], [2.588, 4.581, 18.315], [0.157, 2.24, 13.148], [9.322, 8.595, 16.38], [7.638, 1.86, 16.337], [8.831, 3.217, 16.449], [6.109, 4.443, 15.862], [2.66, 2.404, 19.036], [9.067, 5.892, 18.235], [1.991, 5.746, 15.68], [7.425, 6.163, 13.684], [0.992, 6.582, 11.895], [5.42, 6.44, 11.959], [0.206, 9.282, 17.66], [1.822, 4.504, 11.532], [8.003, 10.078, 12.416]]}, "structure_after_r2SCAN": {"cell_angstrom": [10.5, 10.5, 29.0], "elements": "O Si Si O Si Si O O O O O O O O Si Si O Si O O Si O Si O O O O O O O O O Si Si Si Si O Si O O O O O O O O O Si Si Si O O Si O Si Si Si O O Si O Si O O O O O O O O Si O O O O Hf O Hf Hf O O Hf O O Hf O O O O O O O O O Hf O O O O Hf Hf O Hf Hf Hf O O Hf O Hf O O Hf Hf Hf O Hf O Hf Hf O Hf O O O O O O O O O O O O Hf O O Hf O O Hf Hf O O La O O O O O O Al O Al Al La Al O La La O O O O", "tags": "00111101010010011110101010000111100000111001111110000100010111100000100121211221211121122222111212121221122221222221121211111112212111122221121211111111111111111111", "positions_angstrom": [[3.792, 8.636, 7.701], [7.759, 6.128, 5.968], [9.629, 1.233, 9.505], [5.673, 9.078, 12.242], [10.374, 8.85, 8.938], [1.442, 10.377, 10.885], [2.529, 9.743, 5.772], [4.411, 5.172, 9.909], [0.84, 8.974, 7.575], [9.72, 7.347, 9.072], [9.82, 1.981, 8.103], [0.315, 0.647, 6.083], [0.833, 8.954, 10.298], [5.934, 2.507, 5.677], [5.158, 8.145, 8.442], [6.532, 10.443, 11.826], [9.988, 5.094, 13.193], [3.154, 1.287, 9.125], [5.935, 1.265, 12.493], [5.305, 6.587, 8.06], [1.482, 1.414, 13.285], [7.894, 6.068, 7.579], [5.263, 4.971, 11.284], [7.062, 10.428, 5.632], [6.383, 2.93, 9.652], [6.581, 5.103, 5.52], [7.075, 1.338, 7.83], [5.059, 8.904, 5.394], [7.426, 7.683, 5.559], [5.008, 8.271, 9.996], [3.133, 7.838, 11.871], [6.415, 0.265, 10.188], [7.715, 3.593, 10.294], [0.003, 4.905, 6.107], [1.467, 10.311, 6.856], [2.9, 5.617, 5.901], [6.392, 8.9, 7.7], [5.436, 4.038, 5.985], [5.594, 6.15, 15.056], [4.352, 3.872, 11.991], [8.688, 2.255, 10.398], [0.161, 3.307, 5.954], [8.515, 2.015, 5.781], [6.873, 4.534, 11.397], [1.171, 10.419, 12.511], [0.51, 1.088, 10.33], [2.964, 2.707, 9.887], [9.772, 3.524, 13.64], [6.1, 1.42, 9.099], [7.073, 1.446, 6.211], [10.377, 5.223, 7.706], [4.625, 1.343, 8.409], [3.629, 8.592, 6.065], [8.674, 4.788, 9.671], [6.535, 8.962, 6.06], [9.963, 1.967, 6.483], [4.356, 5.309, 8.325], [2.64, 2.076, 12.402], [9.2, 5.596, 5.386], [2.89, 3.355, 11.421], [2.923, 0.125, 10.282], [4.679, 7.97, 11.557], [9.344, 10.124, 9.093], [1.372, 5.433, 5.433], [4.016, 4.548, 5.314], [2.956, 5.472, 7.526], [5.168, 4.098, 7.6], [2.117, 0.875, 7.93], [1.811, 1.199, 14.83], [3.246, 7.139, 5.493], [9.157, 5.873, 8.558], [8.266, 3.015, 13.464], [4.271, 7.615, 23.529], [4.696, 3.383, 19.87], [0.774, 10.429, 23.484], [6.683, 0.212, 16.892], [0.293, 1.142, 19.394], [0.773, 3.809, 21.994], [4.274, 9.061, 22.007], [5.489, 3.322, 14.765], [6.025, 5.224, 21.512], [6.364, 1.679, 19.868], [9.117, 4.31, 17.856], [9.659, 6.964, 16.627], [4.272, 3.808, 21.996], [8.371, 9.676, 17.361], [6.131, 0.209, 15.097], [6.025, 10.474, 21.522], [0.772, 5.175, 23.469], [7.77, 10.429, 23.484], [7.775, 5.176, 23.469], [2.523, 5.223, 21.513], [7.522, 3.501, 19.867], [7.748, 9.069, 19.914], [2.389, 9.399, 18.982], [7.77, 2.371, 23.525], [5.527, 4.58, 17.332], [7.77, 7.616, 23.528], [4.263, 9.176, 19.878], [6.022, 6.471, 23.099], [6.033, 8.152, 19.189], [4.271, 2.369, 23.527], [0.773, 9.063, 22.009], [0.762, 0.638, 16.443], [9.628, 2.764, 19.163], [2.523, 2.694, 21.712], [9.523, 7.948, 21.718], [7.773, 9.062, 22.008], [9.521, 10.475, 21.528], [6.044, 4.966, 19.162], [6.022, 7.948, 21.716], [2.522, 10.475, 21.525], [9.522, 6.47, 23.099], [9.521, 1.228, 23.108], [2.522, 6.471, 23.099], [0.719, 9.044, 19.978], [1.786, 5.961, 19.451], [0.773, 2.371, 23.524], [9.536, 10.019, 19.184], [6.022, 1.224, 23.106], [5.478, 1.195, 18.268], [0.193, 5.96, 15.124], [8.362, 8.261, 14.742], [10.149, 2.138, 17.188], [7.452, 6.444, 18.757], [10.139, 10.036, 15.149], [2.448, 0.488, 17.708], [9.522, 2.696, 21.714], [4.277, 10.427, 23.481], [2.481, 7.563, 18.358], [4.274, 5.175, 23.47], [4.846, 6.509, 19.227], [10.482, 6.366, 19.11], [0.802, 3.798, 19.866], [9.449, 9.082, 13.322], [9.523, 5.223, 21.512], [6.021, 2.696, 21.713], [7.771, 3.81, 21.995], [2.523, 7.949, 21.717], [8.172, 1.174, 19.252], [6.666, 1.952, 14.21], [2.522, 1.226, 23.107], [5.724, 8.898, 17.47], [0.773, 7.615, 23.528], [3.88, 6.416, 16.627], [0.482, 7.54, 13.959], [7.899, 4.777, 15.549], [9.078, 7.569, 12.161], [10.242, 3.766, 15.208], [2.633, 4.787, 18.181], [0.183, 2.338, 13.038], [9.418, 8.756, 16.25], [7.68, 2.022, 16.192], [8.862, 3.381, 16.317], [6.164, 4.61, 15.694], [2.692, 2.606, 18.865], [9.092, 6.078, 18.115], [2.003, 5.808, 15.544], [7.458, 6.398, 13.546], [1.046, 6.654, 11.837], [5.412, 6.482, 11.931], [0.296, 9.446, 17.533], [1.847, 4.559, 11.469], [8.063, 10.219, 12.362]]}, "run_times": ["melt and quench of 2 cells with the learned potential PET-MAD, 64 runs (164 atoms): 2,289 to 4,539 s each on 4 vCPUs (AMD EPYC, Intel Xeon).", "r²SCAN relaxation, 128 runs (164 atoms): 127 to 995 s each on 16 vCPUs (AMD EPYC, Intel Xeon).", "HSE06 single point, 4 runs (164 atoms): 463 to 758 s each on 16 vCPUs (AMD EPYC)."]}